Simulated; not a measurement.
{"formula": "Sr2Rh4InSn3", "space_group": "P-4m2", "property": "plasma frequency and Fermi velocity", "method": {"name": "r²SCAN", "program": "The DFT code and BoltzTraP2 26.3.1", "known_error": "In our tests on 28 metals, its plasma frequencies missed the measured ones by 13% in the median and were mostly too high, most of all in the magnets Fe and FeSn, at 1.7 and 2.6 times the measured."}, "notes": ["BoltzTraP2 interpolated the bands from 234 irreducible k-points. The sums over the Fermi surface are at 300 K, without spin–orbit coupling. The plasma frequency is Drude's, unscreened. All electrons are taken to have one mean free path λ, which isn't calculated. Correlations that make electrons heavier are left out."], "values": {"plasma_frequency_eV": 3.76, "rms_fermi_velocity_1e5_m_per_s": 4.96, "resistivity_times_mean_free_path_1e-16_ohm_m2": 18.3, "lowest_plasma_frequency_eV": 3.14, "highest_plasma_frequency_eV": 4.03, "resistivity_times_mean_free_path_along_best_axis_1e-16_ohm_m2": 15.3, "resistivity_times_mean_free_path_along_worst_axis_1e-16_ohm_m2": 30.3}, "structure": {"cell": {"a": 4.521, "c": 10.847}, "sites": [["Sr", "2g", 0, 0.5, 0.2442], ["Rh", "1a", 0, 0, 0], ["Rh", "1b", 0.5, 0.5, 0], ["Rh", "2g", 0, 0.5, 0.633], ["In", "1c", 0.5, 0.5, 0.5], ["Sn", "1d", 0, 0, 0.5], ["Sn", "2g", 0, 0.5, 0.8756]], "relaxed_in": "r²SCAN", "starting_structure": "a calculated one from the Alexandria database"}, "ground_state": {"method": "r²SCAN", "program": "dft", "energy_above_hull_meV_per_atom": 0, "magnetic_order": "none"}, "notes_on_the_results": {"notes": ["The plasma frequency is 4.03 eV in the ab plane and 3.14 along c, with a root mean square of 3.76. On their own k-mesh, these sums have 0.49 states per eV and atom at the Fermi level.", "The resistivity times λ is 15.3 × 10⁻¹⁶ Ω m² in the ab plane and 30.3 along c, with a harmonic mean of 18.3."]}, "run_times": {"this_property": ["r²SCAN single point with band energies (10 atoms, 196 k-points, bands at 42 k-points): 28 s on 4 vCPUs (AMD EPYC).", "r²SCAN single point with band energies, 4 runs (10 atoms, 196 k-points): from 17 s (bands at 105 k-points) to 39 s (bands at 320 k-points) on 16 vCPUs (AMD EPYC), summing to 99 s.", "BoltzTraP2, band interpolation and Boltzmann transport, 3 runs (10 atoms, 11 bands): from 4 s (42 irreducible k-points) to 7 s (105 irreducible k-points) on 4 vCPUs (AMD EPYC), summing to 16 s.", "Together these used 29 vCPU-minutes."]}}